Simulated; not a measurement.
{"formula": "Cs3CeU2S6", "space_group": "C2/m", "property": "orbital make-up of the electronic states", "method": {"name": "r²SCAN+rVV10, with Löwdin's projections of the states", "program": "our DFT code", "known_error": "In our tests on 61 crystals, our DFT code and VASP agreed within 0.05 eV on a centre and 1 point on a share nine times in ten, but another choice of orbitals often changes a share by 10 to 60% of itself, and typically moves a centre by 0.1 eV, or by 0.3 for an early metal's d and 0.7 for a metal's p."}, "notes": ["Our DFT code projects the states on free atoms' orbitals, made orthogonal by Löwdin's method, and our own script averages over energy, so counts and shares are approximate.", "A shell's centre is the mean energy of the middle 80% of its filled states, over all its element's atoms, and its marks are the means around their 10% and 90% points. Its count includes its share of the bonds, so a formally empty shell has one too.", "Energies are from the valence-band top, and states are counted down to −12 eV, or −17 for Cs 5p, Ce 5d, U 6d and S 3p. A shell may have gaps between its marks, so its centre is a mean and needn't be a level. Weight in a distant band can pull a mark far out, and the centre too.", "In reality the 5f states of U are much changed by spin–orbit coupling and by correlation, which are left out, so their figures are only a rough guide.", "The shares of the highest filled and the lowest empty state are means over any states that are degenerate with them. Those within 0.3 eV can differ, since a flatter band nearby can outweigh that state.", "The rest of the states lies in shells that aren't named, such as most elements' outer s, or in no orbital, as between the atoms. Most metals' empty p shells aren't projected on, so their neighbours' counts and shares take in part of that weight.", "The empty d shell of Cs isn't projected on, so the other atoms' shares take in part of that weight.", "The d shells of Ce and U are wide enough to take in part of the neighbours' states, so their weight in the filled states can be too high.", "These states are calculated without spin–orbit coupling, which would split Ce 4f and Cs 5p.", "The remaining notes are on the crystal's structure and ground state.", "r²SCAN leaves the 4f electron of trivalent Ce at the Fermi level, which can make an insulator a metal. A partly filled 4f shell has several states in r²SCAN, and a calculation can end in one that is up to 0.1 eV per atom above the lowest.", "A partly filled 5f shell has several states in r²SCAN, and a calculation can end in one that is up to 0.1 eV per atom above the lowest, with another gap and another ranking of the magnetic orders.", "The ground state's moments on uranium are the spins alone, without the orbital moments that spin–orbit coupling brings. The real moments on uranium, and their order, may be quite different, or they may vanish.", "r²SCAN puts the filled 5f levels of uranium too high and the empty ones too low, so the real gap may be much wider than r²SCAN's.", "With spin–orbit coupling a gap in r²SCAN+rVV10 is usually too narrow, so it needn't be nearer the real one than the gap without.", "r²SCAN+rVV10 can choose the wrong magnetic order, or give one to a crystal that really has none."], "values": {"filled_shells": {"Cs 5p": {"electrons_per_atom": 6.0, "centre_eV": -10.22, "lower_mark_eV": -10.7, "upper_mark_eV": -10.0}, "Ce 5d": {"electrons_per_atom": 1.7, "centre_eV": null, "lower_mark_eV": null, "upper_mark_eV": -2.2}, "Ce 4f": {"electrons_per_atom": 1.2, "centre_eV": -0.62, "lower_mark_eV": -2.8, "upper_mark_eV": -0.3}, "U 6d": {"electrons_per_atom": 1.9, "centre_eV": null, "lower_mark_eV": null, "upper_mark_eV": -3.2}, "U 5f": {"electrons_per_atom": 3.1, "centre_eV": -0.33, "lower_mark_eV": -2.5, "upper_mark_eV": -0.1}, "S 3p": {"electrons_per_atom": 4.8, "centre_eV": -3.64, "lower_mark_eV": -4.6, "upper_mark_eV": -2.9}}, "shares_within_0.3_eV_of_the_valence_band_top_percent": {"U 5f": 89, "S 3p": 3, "Ce 5d": 2, "U 6d": 2, "Ce 4f": 2, "the rest": 2}, "shares_within_0.3_eV_of_the_conduction_band_bottom_percent": {"U 6d": 35, "Ce 5d": 18, "U 5f": 6, "S 3p": 6, "Ce 4f": 5, "the rest": 29}, "shares_of_the_highest_filled_state_percent": {"U 5f": 91, "S 3p": 5, "Ce 4f": 2, "U 6d": 1, "the rest": 1}, "shares_of_the_lowest_empty_state_percent": {"U 6d": 39, "Ce 5d": 21, "S 3p": 5, "the rest": 34}}, "structure": {"cell": {"a": 7.275, "b": 12.597, "c": 8.421, "beta": 106.73}, "sites": [["Cs", "2a", 0, 0, 0], ["Cs", "4g", 0, 0.3349, 0], ["Ce", "2d", 0, 0.5, 0.5], ["U", "4h", 0, 0.1665, 0.5], ["S", "4i", 0.225, 0, 0.6874], ["S", "8j", 0.2314, 0.3312, 0.6878]], "relaxed_in": "r²SCAN+rVV10", "starting_structure": "a calculated one from the Alexandria database"}, "ground_state": {"method": "r²SCAN+rVV10", "program": "our DFT code", "energy_above_hull_meV_per_atom": 6, "magnetic_order": "antiferromagnetic"}, "notes_on_the_results": {"notes": ["Part of Ce 5d lies far down, among the s bands, which pull its lower mark down to −12.9 eV, and can pull its centre too, which comes out at −4.74 eV, so neither is given as a value.", "Part of U 6d lies far down, among the s bands, which pull its lower mark down to −13.4 eV, and can pull its centre too, which comes out at −5.30 eV, so neither is given as a value.", "The highest energy at which Cs 5p holds most of the states is −9.85 eV, and the next band begins 4.65 eV above that."]}, "run_times": {"this_property": ["Our DFT code, r²SCAN+rVV10 single point with density of states (24 atoms, 36 k-points, 288-point k-mesh for the density of states, spin-polarised): 5.2 min on 16 vCPUs (Intel Xeon)."]}}